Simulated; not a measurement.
{"formula": "Bi2O3", "space_group": "Pccn", "property": "Seebeck coefficient against doping and temperature", "of": {"carriers": "holes"}, "method": {"name": "Boltzmann equation at a constant relaxation time, on r²SCAN's bands with spin–orbit coupling", "program": "The DFT code and BoltzTraP2 26.3.1", "known_error": "In our only tests with gaps over 1 eV in r²SCAN, on three oxides and TiCoSb, whose gaps reach 2.2 eV, it fell short of all 14 measured coefficients, typically by a third. Our checks add no k-points between the lines that a note describes, so a value can occasionally be off by several times what they show, above all where many bands cross near an edge, as in a supercell."}, "notes": ["Each mass is that of one parabolic band with as many holes and the same conductivity or Seebeck coefficient.", "The values without an axis are for grains of all orientations side by side.", "While one sign of carrier conducts, the coefficient depends on how the relaxation time changes with energy, and not on its length. The second set of values has scattering in proportion to the density of states, which in doped crystals missed measurements by more, nearly always falling short, and sometimes had the wrong sign.", "Doping only moves the Fermi level in the static crystal's bands, which is crude at 10²¹ per cm³. Phonon drag and polarons are left out, and whether the crystal can be so doped or so heated isn't calculated."], "structure": {"cell": {"a": 5.118, "b": 12.689, "c": 5.602}, "sites": [["Bi", "8e", 0.0418, 0.1261, 0.1823], ["O", "4c", 0.25, 0.25, 0.4902], ["O", "8e", 0.1256, 0.0575, 0.8343]], "relaxed_in": "r²SCAN", "starting_structure": "a measured one from the Crystallography Open Database"}, "values": {"net_doping_per_cm3": [1e+18, 1e+19, 1e+20, 1e+21], "seebeck_coefficient_microvolt_per_K": {"300 K": [547, 351, 172, 83], "600 K": [686, 488, 298, 144], "900 K": [760, 562, 366, 186]}, "seebeck_coefficient_with_scattering_by_density_of_states_microvolt_per_K": {"300 K": [480, 283, 99, -23], "600 K": [588, 390, 196, 37], "900 K": [661, 463, 267, 91]}, "seebeck_coefficient_by_axis_microvolt_per_K": {"a": {"300 K": [546, 349, 171, 89], "600 K": [681, 483, 292, 134], "900 K": [748, 550, 354, 171]}, "b": {"300 K": [540, 343, 162, 55], "600 K": [663, 465, 274, 120], "900 K": [741, 543, 347, 172]}, "c": {"300 K": [598, 402, 229, 142], "600 K": [764, 566, 372, 197], "900 K": [812, 613, 416, 221]}}, "conductivity_over_relaxation_time_1e18_per_ohm_m_s": {"300 K": [0.02, 0.2, 1.7, 9.0], "600 K": [0.011, 0.11, 1.0, 7.5], "900 K": [0.0076, 0.075, 0.74, 6.1]}, "conductivity_over_relaxation_time_by_axis_1e18_per_ohm_m_s": {"a": {"300 K": [0.015, 0.15, 1.3, 6.6], "600 K": [0.0082, 0.081, 0.77, 5.4], "900 K": [0.0053, 0.053, 0.52, 4.2]}, "b": {"300 K": [0.039, 0.38, 3.3, 14], "600 K": [0.019, 0.19, 1.8, 11], "900 K": [0.012, 0.12, 1.1, 8.7]}, "c": {"300 K": [0.0062, 0.062, 0.62, 6.2], "600 K": [0.0062, 0.062, 0.62, 6.2], "900 K": [0.0057, 0.057, 0.57, 5.6]}}, "fermi_level_below_the_valence_band_top_eV": {"300 K": [-0.1, -0.04, 0.03, 0.14], "600 K": [-0.29, -0.17, -0.04, 0.1], "900 K": [-0.5, -0.32, -0.14, 0.05]}, "conductivity_mass_in_electron_masses": {"300 K": [1.4, 1.4, 1.6, 3.1], "600 K": [2.5, 2.5, 2.7, 3.7], "900 K": [3.7, 3.7, 3.8, 4.6]}, "seebeck_mass_in_electron_masses": {"300 K": [1.5, 1.5, 1.6, 2.9], "600 K": [2.2, 2.2, 2.3, 2.9], "900 K": [2.6, 2.6, 2.7, 2.8]}, "highest_power_factor_over_relaxation_time_1e10_W_per_m_K2_s": {"300 K": 6.3, "600 K": 16, "900 K": 21}, "doping_at_that_power_factor_per_cm3": {"300 K": 1e+21, "600 K": 1e+21, "900 K": 1e+21}, "seebeck_coefficient_at_that_power_factor_microvolt_per_K": {"300 K": 83, "600 K": 144, "900 K": 186}, "with_a_coefficient_of_at_least_100_microvolt_per_K": {"highest_power_factor_over_relaxation_time_1e10_W_per_m_K2_s": {"300 K": 5.3}, "doping_at_that_power_factor_per_cm3": {"300 K": 4e+20}, "seebeck_coefficient_at_that_power_factor_microvolt_per_K": {"300 K": 100}}, "gap_of_these_bands_eV": 2.61}, "ground_state": {"method": "r²SCAN", "program": "dft", "energy_above_hull_meV_per_atom": 0, "magnetic_order": "none"}, "notes_on_the_results": {"notes": ["The bands have a gap of 2.61 eV, against a gap of 2.70 eV without spin–orbit coupling.", "The sums count the calculated bands' states within 1.2 eV of the band edges, with BoltzTraP2's limit on the Fermi function's argument (fd._FD_XMAX) set to 60. For the second set, our script finds the mean squared velocity at each energy in bins of 0.005 meV, on up to eight randomly shifted k-meshes.", "BoltzTraP2 interpolated the bands from 441 k-points that symmetry leaves distinct, and misses further points near the edges by about 1 meV. The crystal's lattice planes lie up to 12.7 Å apart, so each k-point near a band edge was put on a line of 16 across the zone, at right angles to those planes. As a check, the sums were repeated with lines of half as many, and with a Fourier series that is smoother from one line to the next, each time with other random shifts. That changes the given tables of Seebeck coefficients and conductivities by 4% or less, with a coefficient's size taken as at least 86 μV/K and at most 500.", "The highest power factor is sought among the dopings of 10¹⁷ to 10²¹ per cm³ that give the coefficient the carriers' own sign, and leave the Fermi level within 0.5 eV of the gap. At 300, 600 and 900 K it is still rising at one of those limits. At 300 K its coefficient is under 100 μV/K in size, so the carriers' own conduction of heat would leave a poor thermoelectric.", "The remaining notes are on the crystal's structure and ground state.", "Without spin–orbit coupling, a wide gap in r²SCAN of an oxide of Bi is typically within about 10% of the measured edge of absorption."]}, "run_times": {"this_property": ["r²SCAN+SOC single point with band energies, 5 runs (20 atoms, 24 k-points): from 26 s (bands at 21 k-points) to 3.5 min (bands at 176 k-points) on 16 vCPUs, summing to 6.5 min.", "BoltzTraP2, band interpolation and Boltzmann transport, 3 runs (20 atoms, 15 bands): from 15 s (240 irreducible k-points) to 21 s (441 irreducible k-points) on 4 vCPUs (AMD EPYC), summing to 51 s.", "Together these used 1.8 vCPU-hours."]}}